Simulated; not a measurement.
{"formula": "ScRuZn2", "space_group": "I4/mmm", "property": "orbital make-up of the electronic states", "method": {"name": "r²SCAN, with Löwdin's projections of the states", "program": "our DFT code", "known_error": "In our tests on 61 crystals, our DFT code and VASP agreed within 0.05 eV on a centre and 1 point on a share nine times in ten, but another choice of orbitals often changes a share by 10 to 60% of itself, and typically moves a centre by 0.1 eV, or by 0.3 for an early metal's d and 0.7 for a metal's p."}, "notes": ["Our DFT code projects the states on free atoms' orbitals, made orthogonal by Löwdin's method, and our own script averages over energy, so counts and shares are approximate.", "A shell's centre is the mean energy of the middle 80% of its filled states, over all its element's atoms, and its marks are the means around their 10% and 90% points. Its count includes its share of the bonds, so a formally empty shell has one too.", "In our tests against measurement (in arXiv:1505.05245 and arXiv:2007.11150), r²SCAN put the d states of Zn and Cd 1.6 to 3.2 eV too high.", "Energies are from the Fermi level, and states are counted down to −12 eV, or −17 for Sc 3d and Zn 3d. A shell may have gaps between its marks, so its centre is a mean and needn't be a level. Weight in a distant band can pull a mark far out, and the centre too.", "Densities of states are of both spins, and are converged to about 5%, except beside narrow peaks and in dips. Those at the Fermi level are averaged over about 0.1 eV, so beside a steep edge they take in its tail.", "The rest of the states lies in shells that aren't named, such as most elements' outer s, or in no orbital, as between the atoms. Most metals' empty p shells aren't projected on, so their neighbours' counts and shares take in part of that weight.", "The d shell of Sc is wide enough to take in part of the neighbours' states, so its weight in the filled states and at the Fermi level can be too high."], "values": {"filled_shells": {"Sc 3d": {"electrons_per_atom": 2.1, "centre_eV": -2.39, "lower_mark_eV": -5.6, "upper_mark_eV": -0.8}, "Ru 4d": {"electrons_per_atom": 7.8, "centre_eV": -2.04, "lower_mark_eV": -3.9, "upper_mark_eV": -0.9}, "Zn 3d": {"electrons_per_atom": 9.9, "centre_eV": -7.46, "lower_mark_eV": -7.9, "upper_mark_eV": -7.1}}, "states_at_the_fermi_level_per_eV_per_atom": 0.34, "mean_states_per_eV_per_atom_in_ranges_from_the_fermi_level": {"−1.5 to 0 eV": 0.61, "−0.3 to 0 eV": 0.38, "0 to 0.3 eV": 0.32, "0 to 1.5 eV": 0.34}, "shares_at_the_fermi_level_percent": {"Ru 4d": 42, "Sc 3d": 18, "Zn 3d": 1, "the rest": 39}, "states_at_the_fermi_level_per_eV_per_atom_of_its_element": {"Sc 3d": 0.25, "Ru 4d": 0.57, "Zn 3d": 0.006}}, "structure": {"cell": {"a": 3.81, "c": 8.241}, "sites": [["Sc", "2a", 0, 0, 0], ["Ru", "2b", 0, 0, 0.5], ["Zn", "4d", 0, 0.5, 0.25]], "relaxed_in": "r²SCAN", "starting_structure": "a calculated one from the Alexandria database"}, "ground_state": {"method": "r²SCAN", "program": "our DFT code", "energy_above_hull_meV_per_atom": 0, "magnetic_order": "none"}, "notes_on_the_results": {"notes": ["Within 1.5 eV of the Fermi level the density of states, per eV and atom and averaged over about 0.1 eV, is highest (1.52) at the lower end of that range. Within 1.5 eV of the Fermi level it is lowest (0.24) at −0.70 eV."]}, "run_times": {"this_property": ["Our DFT code, r²SCAN single point with density of states (4 atoms, 10×10×10 k-mesh, 19×19×19 k-mesh for the density of states): 28 s on 4 vCPUs (AMD EPYC)."]}}